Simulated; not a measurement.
{"material": "amorphous SiO₂/largely crystalline HfO₂ with an oxide layer of 75% Th and 25% Sr", "family": "dipole layers between amorphous silica and largely crystalline hafnia", "design": {"dopant": "Sr", "codopant": "Th", "share": 75}, "added_cations_1e14_per_cm2": {"Sr": 1.81, "Th": 5.44}, "method": "Learned potentials made this structure. NEP89 quenched the two films, and PET-MAD relaxed them, and then, with every mass set to 25 u, melted the middle of the stack at 5000 K, held it at 3200 K for 4.5 ps, cooled it to 1400 K in 9 ps and then to 100 K, and relaxed it. r²SCAN at 500 eV (PAW, Γ point, dipole correction) then relaxed it for up to 12 steps, towards 0.12 eV/Å. Atoms tagged 0 stayed where the potentials put them, and those tagged 2 moved as one body. The undoped stacks' and crystalline oxides' values were calculated beforehand in the DFT code, with the same PAW files. A threshold shift is the vacuum step of a blank, which is the same stack with a layer of HfO₂, less this stack's.", "check_against_measurements": "This method missed its check: for six elements, differences between mean shifts were 0.32 V off, where 0.25 was allowed and predicting no change gives 0.44. That supports a large change's direction, and not its size. The other quantities are unchecked. Measured with Sr alone, in other stacks: the most negative of five caps of unknown dose (Kirsch et al., Applied Physics Letters, 2008), whose shifts were 0.25 to 0.6 V in size (Sivasubramani et al., VLSI Symposium 2007). No measured shift was compared for Th.", "limits": "There is no silicon channel, gate metal or fixed charge, and the layer was put at the interface by hand. The potentials have no explicit long-range electrostatics. PET-MAD's energies favour large dipoles more than r²SCAN's do, so it probably exaggerates differences between layers. The slab's free faces can set its gap. The melt's height is fixed by an assumed volume for each oxide, which the added thickness mostly repeats.", "note": "This is one small glass. Its step scatters from glass to glass by 0.6 to 1.2 V, depending on the layer, so only the mean of many is a prediction. A state's shares are as the DFT code divides it among the atoms, and another division would give other shares.", "zero_of_the_shifts": "The blank only adds HfO₂ to HfO₂, which should shift nothing, yet its vacuum step lies 0.26 ± 0.05 V from that of the stack with no layer, for an unknown cause. So the zero of these shifts is unsure by about that much, and those from the blank were mostly more negative than the measured ones.", "threshold_shift_of_all_cells_V": {"mean": -0.555, "standard_error": 0.072, "cells": 128, "mean_from_the_stack_with_no_layer": -0.291}, "r2SCAN": {"vacuum_step_hafnia_less_silica_eV": -1.278, "slab_gap_eV": 4.044, "highest_filled_state_shares": {"O": 0.94, "Si": 0.0, "Hf": 0.02, "Th": 0.02, "Sr": 0.01}, "lowest_empty_state_shares": {"O": 0.48, "Si": 0.0, "Hf": 0.48, "Th": 0.02, "Sr": 0.02}, "threshold_shift_V": -0.292, "largest_force_left_eV_per_angstrom": 0.427, "dopants": {"Sr": {"effective_coordination_number": 5.12, "oxygen_bond_angstrom": 2.583, "share_of_its_oxygens_on_Si": 0.36, "share_of_its_oxygens_on_Hf": 0.64}, "Th": {"effective_coordination_number": 6.25, "oxygen_bond_angstrom": 2.374, "share_of_its_oxygens_on_Si": 0.4, "share_of_its_oxygens_on_Hf": 0.6}}, "Si_O_Si_bridges": 42, "oxygens_on_one_Si": 12, "O_O_bonds": 0}, "structure_from_the_learned_potentials": {"cell_angstrom": [10.5, 10.5, 29.0], "elements": "O Si Si O O Si Si O O Si O O O O O O Si Si O O O O O Si O O O O O Si O O Si Si Si O O O O O Si O Si O O Si O Si O O O O O O Si Si Si O Si O Si O O O O O Si Si Si O O O O O O O Hf O O Hf Hf O Hf O Hf O O Hf O O O Hf O O Hf O Hf O O Hf O O O O Hf O O O Hf Hf O O O Hf O Hf O Hf O O O Hf O Hf O Hf O O O Hf O O Hf O O Hf O Hf O O O Hf O O Th O Th Th O Sr O Th O O O O Th O O O O Sr O Th O O", "tags": "0111011010010010000011001111000001011000110100110100011000110100110110001221211212112121121222211112112222122112222121112112211212111221221121221111111111111111111111", "positions_angstrom": [[3.617, 1.126, 7.189], [10.425, 1.181, 11.492], [6.646, 1.605, 10.84], [6.143, 2.888, 9.967], [2.63, 7.328, 5.362], [6.924, 5.896, 11.485], [2.612, 2.327, 11.29], [6.095, 4.151, 5.599], [2.965, 6.352, 16.776], [1.507, 3.139, 5.985], [9.418, 0.23, 5.816], [2.078, 8.266, 9.862], [2.141, 4.634, 5.746], [0.182, 6.115, 5.808], [10.107, 5.084, 10.53], [10.441, 2.784, 5.653], [6.279, 2.517, 5.789], [1.749, 6.162, 6.138], [7.219, 9.412, 6.668], [8.988, 1.961, 7.739], [3.692, 2.467, 12.43], [9.88, 10.399, 12.337], [2.459, 2.173, 5.088], [8.832, 9.543, 6.769], [7.404, 4.512, 12.038], [4.717, 8.415, 10.891], [6.637, 6.816, 12.819], [4.185, 9.999, 12.897], [9.32, 8.074, 6.372], [2.61, 7.685, 8.458], [4.846, 8.746, 6.129], [6.202, 2.205, 7.388], [6.778, 5.261, 6.59], [6.336, 6.479, 14.403], [9.443, 6.507, 6.744], [10.434, 1.055, 9.882], [5.437, 0.494, 10.718], [1.699, 2.822, 7.58], [9.465, 6.393, 8.376], [7.808, 2.2, 5.338], [1.358, 7.673, 11.182], [5.695, 6.068, 10.45], [3.26, 8.761, 5.905], [10.269, 7.709, 10.73], [5.09, 1.649, 5.073], [9.194, 1.832, 6.114], [2.908, 1.796, 9.766], [5.218, 9.728, 11.671], [9.324, 9.931, 8.267], [8.065, 6.784, 10.709], [3.969, 6.852, 8.771], [2.619, 8.9, 7.383], [6.53, 4.688, 8.089], [1.461, 8.466, 12.561], [0.76, 4.852, 11.678], [3.077, 2.262, 8.216], [6.088, 8.315, 7.035], [6.265, 6.781, 6.545], [9.488, 6.456, 9.985], [1.539, 1.156, 11.886], [3.602, 1.123, 5.558], [9.73, 2.53, 11.946], [8.343, 5.433, 6.245], [1.749, 6.509, 7.746], [6.061, 2.167, 15.126], [7.873, 0.939, 9.971], [5.746, 3.326, 8.466], [9.121, 0.89, 8.96], [5.152, 7.403, 9.711], [5.972, 8.356, 8.668], [3.092, 10.142, 5.055], [4.138, 3.494, 8.316], [4.256, 6.003, 19.655], [0.208, 7.972, 21.921], [0.257, 9.724, 23.876], [1.502, 1.89, 17.356], [1.623, 9.722, 22.401], [9.244, 0.793, 17.383], [3.897, 8.23, 18.434], [6.872, 2.715, 22.42], [10.089, 7.982, 19.53], [5.46, 0.97, 21.931], [4.581, 7.574, 16.361], [1.546, 2.852, 20.29], [9.463, 4.466, 23.512], [7.621, 5.668, 14.964], [8.315, 9.72, 23.941], [0.289, 4.425, 19.814], [8.146, 3.336, 16.448], [7.983, 4.465, 22.133], [6.744, 6.248, 20.314], [6.872, 6.216, 22.419], [3.058, 9.72, 23.936], [8.317, 6.219, 23.941], [1.622, 2.721, 22.398], [6.892, 2.551, 20.321], [5.591, 7.777, 19.559], [10.113, 2.298, 14.834], [10.269, 4.797, 16.612], [6.875, 9.717, 22.415], [6.221, 7.226, 17.739], [4.379, 2.952, 19.93], [5.502, 2.715, 23.892], [5.456, 4.465, 21.933], [1.621, 6.222, 22.401], [2.738, 7.972, 22.117], [9.439, 6.0, 19.265], [7.986, 7.967, 22.128], [9.462, 7.968, 23.511], [5.358, 1.075, 19.861], [9.322, 9.849, 19.804], [5.457, 7.961, 21.933], [8.316, 2.715, 23.945], [9.464, 0.969, 23.51], [5.502, 6.214, 23.892], [2.557, 6.607, 18.697], [0.206, 4.471, 21.92], [10.142, 2.728, 16.715], [4.969, 9.691, 16.608], [9.583, 2.911, 19.001], [0.259, 2.721, 23.877], [8.612, 1.135, 19.248], [3.592, 0.764, 18.944], [4.205, 4.469, 23.514], [5.501, 9.718, 23.882], [2.795, 2.812, 18.599], [1.27, 6.284, 20.309], [2.74, 0.97, 22.115], [6.556, 4.451, 18.113], [4.205, 7.968, 23.514], [6.226, 9.69, 20.148], [4.303, 3.075, 17.178], [6.31, 2.725, 17.025], [2.736, 4.474, 22.117], [0.258, 6.219, 23.878], [9.428, 9.527, 16.209], [0.211, 0.975, 21.919], [4.206, 0.968, 23.512], [1.272, 8.319, 18.581], [3.023, 8.568, 15.331], [7.988, 0.968, 22.125], [5.636, 4.526, 19.875], [3.059, 2.721, 23.928], [3.059, 6.222, 23.933], [2.708, 10.158, 17.173], [6.19, 8.0, 14.998], [8.645, 8.713, 12.955], [5.72, 10.445, 14.697], [8.074, 10.085, 14.823], [1.088, 6.428, 15.0], [6.612, 9.506, 12.502], [8.286, 5.765, 17.23], [4.943, 5.84, 14.919], [1.778, 6.15, 11.501], [6.701, 1.173, 18.257], [9.715, 8.034, 14.738], [8.504, 3.27, 13.578], [1.827, 4.616, 18.471], [3.359, 0.855, 15.182], [9.176, 8.074, 17.612], [1.684, 3.642, 11.173], [3.954, 3.33, 14.629], [0.153, 4.885, 13.173], [2.063, 10.224, 13.797], [7.044, 1.842, 12.381], [0.789, 10.029, 15.803]]}, "structure_after_r2SCAN": {"cell_angstrom": [10.5, 10.5, 29.0], "elements": "O Si Si O O Si Si O O Si O O O O O O Si Si O O O O O Si O O O O O Si O O Si Si Si O O O O O Si O Si O O Si O Si O O O O O O Si Si Si O Si O Si O O O O O Si Si Si O O O O O O O Hf O O Hf Hf O Hf O Hf O O Hf O O O Hf O O Hf O Hf O O Hf O O O O Hf O O O Hf Hf O O O Hf O Hf O Hf O O O Hf O Hf O Hf O O O Hf O O Hf O O Hf O Hf O O O Hf O O Th O Th Th O Sr O Th O O O O Th O O O O Sr O Th O O", "tags": "0111011010010010000011001111000001011000110100110100011000110100110110001221211212112121121222211112112222122112222121112112211212111221221121221111111111111111111111", "positions_angstrom": [[3.617, 1.126, 7.189], [10.358, 1.111, 11.427], [6.624, 1.543, 10.791], [6.093, 2.85, 9.969], [2.63, 7.328, 5.362], [6.983, 5.807, 11.362], [2.595, 2.225, 11.273], [6.095, 4.151, 5.599], [3.452, 6.807, 16.641], [1.507, 3.139, 5.985], [9.418, 0.23, 5.816], [2.116, 8.303, 9.865], [2.141, 4.634, 5.746], [0.182, 6.115, 5.808], [10.383, 5.045, 10.378], [10.441, 2.784, 5.653], [6.279, 2.517, 5.789], [1.749, 6.162, 6.138], [7.219, 9.412, 6.668], [8.988, 1.961, 7.739], [3.641, 2.035, 12.466], [9.854, 10.245, 12.11], [2.459, 2.173, 5.088], [8.832, 9.543, 6.769], [7.409, 4.434, 11.985], [4.817, 8.295, 10.922], [6.602, 6.81, 12.59], [4.641, 9.929, 12.898], [9.32, 8.074, 6.372], [2.61, 7.685, 8.458], [4.846, 8.746, 6.129], [6.202, 2.205, 7.388], [6.778, 5.261, 6.59], [6.565, 6.599, 14.194], [9.443, 6.507, 6.744], [10.461, 1.11, 9.811], [5.508, 0.351, 10.559], [1.699, 2.822, 7.58], [9.465, 6.393, 8.376], [7.808, 2.2, 5.338], [1.478, 7.721, 11.236], [5.788, 5.975, 10.288], [3.26, 8.761, 5.905], [10.379, 7.627, 10.806], [5.09, 1.649, 5.073], [9.194, 1.832, 6.114], [2.911, 1.773, 9.749], [5.509, 9.598, 11.569], [9.324, 9.931, 8.267], [8.199, 6.641, 10.67], [3.969, 6.852, 8.771], [2.619, 8.9, 7.383], [6.53, 4.688, 8.089], [1.632, 8.53, 12.61], [0.922, 4.912, 11.638], [3.077, 2.262, 8.216], [6.088, 8.315, 7.035], [6.265, 6.781, 6.545], [9.627, 6.401, 9.968], [1.466, 1.118, 11.791], [3.602, 1.123, 5.558], [9.685, 2.44, 11.955], [8.343, 5.433, 6.245], [1.749, 6.509, 7.746], [6.545, 2.633, 14.872], [7.913, 0.988, 9.966], [5.746, 3.326, 8.466], [9.134, 0.897, 8.941], [5.19, 7.344, 9.677], [5.972, 8.356, 8.668], [3.092, 10.142, 5.055], [4.138, 3.494, 8.316], [4.812, 6.522, 19.427], [0.701, 8.51, 21.646], [0.75, 10.261, 23.601], [1.993, 2.334, 17.118], [2.116, 10.26, 22.126], [9.714, 1.191, 17.175], [4.398, 8.745, 18.237], [7.365, 3.253, 22.144], [10.598, 8.447, 19.331], [5.953, 1.508, 21.656], [5.072, 8.002, 16.146], [2.054, 3.35, 20.032], [9.956, 5.004, 23.236], [7.944, 5.848, 14.607], [8.808, 10.257, 23.666], [0.766, 4.907, 19.532], [8.646, 3.705, 16.135], [8.476, 5.003, 21.858], [7.288, 6.791, 20.053], [7.365, 6.754, 22.144], [3.551, 10.258, 23.66], [8.81, 6.757, 23.666], [2.116, 3.259, 22.123], [7.39, 3.114, 20.059], [6.123, 8.308, 19.289], [10.597, 2.602, 14.672], [10.765, 5.221, 16.371], [7.368, 10.255, 22.14], [6.727, 7.72, 17.492], [4.924, 3.517, 19.574], [5.995, 3.253, 23.616], [5.949, 5.002, 21.658], [2.114, 6.76, 22.126], [3.231, 8.51, 21.842], [9.951, 6.446, 18.932], [8.479, 8.505, 21.852], [9.955, 8.506, 23.236], [5.853, 1.62, 19.584], [9.895, 10.35, 19.624], [5.95, 8.499, 21.657], [8.809, 3.253, 23.669], [9.957, 1.506, 23.235], [5.995, 6.751, 23.617], [3.085, 7.104, 18.526], [0.699, 5.008, 21.644], [10.629, 3.134, 16.507], [5.473, 10.053, 16.282], [10.094, 3.324, 18.78], [0.752, 3.259, 23.602], [9.104, 1.574, 19.031], [4.091, 1.262, 18.711], [4.698, 5.007, 23.238], [5.994, 10.255, 23.607], [3.287, 3.304, 18.336], [1.722, 6.8, 20.06], [3.233, 1.507, 21.84], [7.092, 5.002, 17.78], [4.698, 8.506, 23.238], [6.794, 10.246, 19.888], [4.747, 3.527, 16.858], [6.766, 3.268, 16.763], [3.229, 5.012, 21.842], [0.751, 6.757, 23.602], [9.852, 9.926, 16.042], [0.704, 1.513, 21.644], [4.699, 1.506, 23.236], [1.76, 8.811, 18.347], [3.41, 8.915, 15.198], [8.482, 1.506, 21.849], [6.236, 5.056, 19.583], [3.552, 3.258, 23.653], [3.552, 6.76, 23.657], [3.178, 10.569, 16.985], [6.656, 8.152, 14.714], [8.858, 8.547, 12.988], [6.243, 10.888, 14.361], [8.486, 10.304, 14.632], [1.682, 6.896, 14.855], [6.997, 9.435, 12.203], [8.867, 6.368, 16.842], [5.214, 6.048, 14.833], [1.968, 6.197, 11.535], [7.168, 1.725, 17.986], [9.928, 8.062, 14.939], [8.772, 3.529, 13.61], [2.326, 5.111, 18.249], [3.8, 1.17, 15.035], [9.559, 8.606, 17.542], [1.896, 3.675, 11.334], [4.256, 3.518, 14.414], [0.146, 5.041, 13.04], [2.553, 10.49, 13.609], [6.881, 1.718, 12.374], [1.202, 10.319, 15.537]]}, "run_times": ["melt and quench of 2 cells with the learned potential PET-MAD, 64 runs (166 atoms): 2,112 to 5,669 s each on 4 vCPUs (AMD EPYC, Intel Xeon).", "r²SCAN relaxation, 128 runs (166 atoms): 172 to 1,540 s each on 16 vCPUs (AMD EPYC, Intel Xeon).", "HSE06 single point, 4 runs (166 atoms): 456 to 964 s each on 16 vCPUs (AMD EPYC, Intel Xeon)."]}